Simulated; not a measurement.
{"formula": "Fe2Rh4Ir3", "space_group": "C2/m", "property": "electric field gradients and quadrupole couplings", "method": {"name": "r²SCAN", "program": "dft", "known_error": "These runs use the DFT code's usual PAW data, as the ground state did."}, "notes": ["The gradients are for atoms at rest. Vzz is the tensor's principal value of largest size. A coupling is the size of eQVzz/h, for the isotope's tabulated quadrupole moment Q (Stone, IAEA, INDC(NDS)-0833, 2021). A site's number counts its element's sites in the structure's order.", "Spin–orbit coupling is left out, which can move the gradients at and beside Ir. In our tests it moved some heavy elements' by next to nothing, and Bi's in Bi₂Se₃ by over half.", "The gradients are those of the magnetic state, whose order, uneven filling of the orbitals or slight distortion can give a site a gradient or an asymmetry that the structure's symmetry forbids. Where it makes a site's atoms differ, the largest is given. An NQR line leaves out the hyperfine field of that order, which would split it.", "The remaining notes are on the crystal's structure and ground state.", "r²SCAN puts the magnetic metals Cr, Fe and Co too low in energy beside many of their compounds, so one that has been made can seem unstable, most of all where that element is among its competing phases.", "r²SCAN can give a metal moments that are too large, or that the real one lacks, and can choose the wrong order."], "caution": "Some of these results are doubtful; see the notes after them.", "values": {"sites": {"Fe": {"Vzz_1e21_V_per_m2": -0.35, "asymmetry": 0.43}, "Rh1": {"Vzz_1e21_V_per_m2": -1.19, "asymmetry": 0.98}, "Rh2": {"Vzz_1e21_V_per_m2": 1.93, "asymmetry": 0.39}, "Ir1": {"Vzz_1e21_V_per_m2": -4.37, "asymmetry": 0.09, "Vzz_axis": "towards a neighbouring Rh", "isotope": "191Ir", "quadrupole_coupling_size_MHz": 86.2, "highest_NQR_line_MHz": 43.2}, "Ir2": {"Vzz_1e21_V_per_m2": -3.1, "asymmetry": 0.94, "Vzz_axis": "at 60° to its shortest bond (to Fe)", "isotope": "191Ir", "quadrupole_coupling_size_MHz": 61.2, "highest_NQR_line_MHz": 34.8}}}, "structure": {"cell": {"a": 8.477, "b": 3.794, "c": 8.031, "beta": 108.55}, "sites": [["Fe", "4i", 0.3346, 0, 0.7785], ["Rh", "4i", 0.0003, 0, 0.6708], ["Rh", "4i", 0.333, 0, 0.1108], ["Ir", "2a", 0, 0, 0], ["Ir", "4i", 0.3345, 0, 0.4481]], "relaxed_in": "r²SCAN", "starting_structure": "a calculated one from the Alexandria database"}, "ground_state": {"method": "r²SCAN", "program": "dft", "energy_above_hull_meV_per_atom": 20, "magnetic_order": "antiferromagnetic"}, "notes_on_the_results": {"notes": ["By Löwdin's projections in the DFT code, Ir1's d orbitals hold 7.92 electrons, and dxy + dx²−y² − (dxz + dyz)/2 − dz² is +0.03, with z along the axis of Vzz; Ir2's d orbitals hold 7.91 electrons, and dxy + dx²−y² − (dxz + dyz)/2 − dz² is +0.07, with z along the axis of Vzz. These counts move charge from anions to cations, so they compare only between sites with like neighbours, and to about 0.03 electron. A positive imbalance makes Vzz more positive, but uneven p orbitals, which aren't counted, often outweigh it.", "The gradient at Ir1 and Ir2 is less sure than the known error says.", "At Fe, Rh1 and Rh2, a coarser mesh of k-points may change the gradient by up to a quarter, or by 0.04 × 10²¹ V/m² where it is small.", "Where the asymmetry is near 1, Vzz's sign and axis say little."]}, "run_times": {"this_property": ["r²SCAN single point with electric field gradients (9 atoms, 3,456 k-points, spin-polarised): 6.9 min on 16 vCPUs (Intel Xeon).", "r²SCAN single point with electric field gradients on a coarser k-mesh as a check (9 atoms, 1,701 k-points, spin-polarised): 3.6 min on 16 vCPUs (Intel Xeon).", "r²SCAN single point (9 atoms, 735 k-points, spin-polarised): 2.2 min on 16 vCPUs (AMD EPYC).", "Together these used 3.4 vCPU-hours."]}}